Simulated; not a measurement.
{"formula": "Li2NiW2O8", "space_group": "P-1", "property": "band gap", "method": {"name": "HSE06, without phonons or spin–orbit coupling, but for the values that name the coupling", "program": "dft", "known_error": "In our tests on 44 magnetic insulators of 3d metals, HSE06 missed the measured gap, mostly an edge of absorption, by 0.7 eV on average, and was usually too wide."}, "notes": ["Whether the gap is direct is judged in the zone of the magnetic cell, which is twice as large as the crystal's primitive cell and folds its bands.", "Excitations within a partly filled d shell can absorb light far below this gap.", "That is with the moments along c, and is only an estimate, since a magnet's band edges may be other states in the two methods.", "The remaining notes are on the crystal's structure and ground state.", "r²SCAN+U can choose the wrong magnetic order, or give one to a crystal that really has none."], "structure": {"cell": {"a": 4.904, "b": 5.595, "c": 5.825, "alpha": 108.88, "beta": 91.48, "gamma": 115.45}, "sites": [["Li", "2i", 0.4684, 0.9315, 0.2549], ["Ni", "1a", 0, 0, 0], ["W", "2i", 0.2372, 0.4661, 0.6679], ["O", "2i", 0.012, 0.7526, 0.1883], ["O", "2i", 0.0484, 0.7211, 0.6683], ["O", "2i", 0.457, 0.2752, 0.5425], ["O", "2i", 0.466, 0.241, 0.0769]], "relaxed_in": "r²SCAN+U (U = 2.4 eV on Ni and 3 eV on W)", "starting_structure": "a measured one from the Crystallography Open Database"}, "values": {"band_gap_eV": 4.65, "gap_type": "indirect", "least_direct_gap_eV": 4.69, "band_gap_with_spin_orbit_eV": 4.62, "sizes_of_the_largest_moments_within_atomic_spheres_μB": {"Ni": 1.72}}, "measured": ["Measured: ordered moment 1.8 μB (triclinic, for Ni, 1.5 K, neutron powder diffraction).", "Measured: ordered moment 1.8 μB (for Ni, at 1.5 K, by neutron diffraction, on a powder)."], "ground_state": {"method": "r²SCAN+U", "program": "dft", "energy_above_hull_meV_per_atom": 0, "band_gap_eV": 3.72, "band_gap_with_spin_orbit_eV": 3.69, "magnetic_order": "antiferromagnetic"}, "notes_on_the_results": {"notes": ["The gap with spin–orbit coupling is HSE06's, less the 0.03 eV that the coupling takes from the gap in r²SCAN+U on this structure."]}, "run_times": {"this_property": ["HSE06 single point with band energies (26 atoms, 24 k-points, bands at 7 k-points, spin-polarised): 67 s on 16 vCPUs (Intel Xeon)."]}}